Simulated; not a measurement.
{"formula": "Zr3FeRu2", "space_group": "P4/mmm", "property": "Bader charges", "method": {"name": "r²SCAN, with Bader's analysis of the density", "program": "our DFT code", "known_error": "In our tests on over 100 crystals, our DFT code's and VASP's mean charges of an element differed by 0.01 e in the median, and by about 0.3 e at most, in perchlorates, where our DFT code's match a calculation with all the electrons."}, "notes": ["Sites are numbered by element in the order of the structure's list, and are given only where an element's atoms differ by 0.05 e or more.", "A Bader charge is not an oxidation state: in a salt it's usually smaller, and in an alloy it also counts how the atoms share the space.", "Our own script averages the atoms' charges, and gives any maximum of the density on a bond between two like atoms of a non-metal or metalloid to those atoms.", "Electrons between the atoms, as in an electride, count as an atom's unless the density has a maximum there.", "The remaining notes are on the crystal's structure and ground state.", "r²SCAN puts the magnetic metals Cr, Fe and Co too low in energy beside many of their compounds, so one that has been made can seem unstable, most of all where that element is among its competing phases.", "r²SCAN can give a metal moments that are too large, or that the real one lacks, and can choose the wrong order."], "structure": {"cell": {"a": 3.243, "c": 9.682}, "sites": [["Zr", "1a", 0, 0, 0], ["Zr", "2g", 0, 0, 0.3385], ["Fe", "1d", 0.5, 0.5, 0.5], ["Ru", "2h", 0.5, 0.5, 0.1675]], "relaxed_in": "r²SCAN", "starting_structure": "a calculated one from the Alexandria database"}, "values": {"mean_charges_e": {"Zr": 1.45, "Fe": -1.22, "Ru": -1.57}, "charges_of_unlike_sites_e": {"Zr1": 1.55, "Zr2": 1.4}, "mean_basin_volumes_Å3": {"Zr": 13.5, "Fe": 18.1, "Ru": 21.6}}, "ground_state": {"method": "r²SCAN", "program": "our DFT code", "energy_above_hull_meV_per_atom": 37, "magnetic_order": "antiferromagnetic"}, "run_times": {"this_property": ["Our DFT code, r²SCAN single point with Bader charges (12 atoms, 484 k-points, spin-polarised): 29 s on 16 vCPUs (AMD EPYC)."]}}